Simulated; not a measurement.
{"formula": "C7H8N2OS2", "space_group": "P-1", "property": "electric field gradients and quadrupole couplings", "method": {"name": "r²SCAN+rVV10", "program": "dft", "known_error": "In our tests on 74 crystals, 83 quadrupole couplings of various elements lay typically 10% from the measured ones, and within 25% four times in five, though small ones can be far off."}, "notes": ["The gradients are for atoms at rest. Vzz is the tensor's principal value of largest size. A coupling is the size of eQVzz/h, for the isotope's tabulated quadrupole moment Q (Stone, IAEA, INDC(NDS)-0833, 2021). A site's number counts its element's sites in the structure's order.", "Our tests had no ²H, and no ¹⁴N in a molecule. Where water or a CH₃, NH₃ or NH₄ group turns, a measured coupling is an average, and can be far smaller."], "caution": "Some of these results are doubtful; see the notes after them.", "structure": {"cell": {"a": 3.88, "b": 8.757, "c": 12.716, "alpha": 94.96, "beta": 92.26, "gamma": 98.97}, "sites": [["C", "2i", 0.0375, 0.4713, 0.1465], ["C", "2i", 0.1753, 0.8152, 0.5297], ["C", "2i", 0.2477, 0.1863, 0.1167], ["C", "2i", 0.3008, 0.6802, 0.505], ["C", "2i", 0.3116, 0.8176, 0.3646], ["C", "2i", 0.3498, 0.8792, 0.2654], ["C", "2i", 0.3888, 0.6809, 0.398], ["H", "2i", 0.0523, 0.4479, 0.7945], ["H", "2i", 0.0745, 0.8653, 0.6002], ["H", "2i", 0.1655, 0.5674, 0.9159], ["H", "2i", 0.2732, 0.5274, 0.1128], ["H", "2i", 0.3263, 0.5923, 0.5576], ["H", "2i", 0.4017, 0.9741, 0.0927], ["H", "2i", 0.4543, 0.8069, 0.2041], ["H", "2i", 0.4979, 0.5939, 0.3504], ["O", "2i", 0.1801, 0.8994, 0.4453], ["N", "2i", 0.2669, 0.0126, 0.2475], ["N", "2i", 0.3153, 0.0509, 0.1477], ["S", "2i", 0.1216, 0.3111, 0.2178], ["S", "2i", 0.2867, 0.2245, 0.991]], "relaxed_in": "r²SCAN+rVV10", "starting_structure": "a measured one from the Crystallography Open Database"}, "values": {"sites": {"C1": {"Vzz_1e21_V_per_m2": 2.85, "asymmetry": 0.24}, "C2": {"Vzz_1e21_V_per_m2": -3.87, "asymmetry": 0.47}, "C3": {"Vzz_1e21_V_per_m2": 1.99, "asymmetry": 0.66}, "C4": {"Vzz_1e21_V_per_m2": 1.72, "asymmetry": 0.4}, "C5": {"Vzz_1e21_V_per_m2": 3.09, "asymmetry": 0.83}, "C6": {"Vzz_1e21_V_per_m2": 2.12, "asymmetry": 0.52}, "C7": {"Vzz_1e21_V_per_m2": 2.04, "asymmetry": 0.05}, "H1": {"Vzz_1e21_V_per_m2": 2.81, "asymmetry": 0.04, "isotope": "2H", "quadrupole_coupling_size_MHz": 0.194, "highest_NQR_line_MHz": 0.148}, "H2": {"Vzz_1e21_V_per_m2": 2.83, "asymmetry": 0.1, "isotope": "2H", "quadrupole_coupling_size_MHz": 0.196, "highest_NQR_line_MHz": 0.152}, "H3": {"Vzz_1e21_V_per_m2": 2.72, "asymmetry": 0.03, "isotope": "2H", "quadrupole_coupling_size_MHz": 0.188, "highest_NQR_line_MHz": 0.143}, "H4": {"Vzz_1e21_V_per_m2": 2.77, "asymmetry": 0.03, "isotope": "2H", "quadrupole_coupling_size_MHz": 0.191, "highest_NQR_line_MHz": 0.145}, "H5": {"Vzz_1e21_V_per_m2": 3.06, "asymmetry": 0.06, "isotope": "2H", "quadrupole_coupling_size_MHz": 0.212, "highest_NQR_line_MHz": 0.162}, "H6": {"Vzz_1e21_V_per_m2": 2.89, "asymmetry": 0.23, "isotope": "2H", "quadrupole_coupling_size_MHz": 0.2, "highest_NQR_line_MHz": 0.161}, "H7": {"Vzz_1e21_V_per_m2": 2.69, "asymmetry": 0.1, "isotope": "2H", "quadrupole_coupling_size_MHz": 0.186, "highest_NQR_line_MHz": 0.144}, "H8": {"Vzz_1e21_V_per_m2": 2.98, "asymmetry": 0.07, "isotope": "2H", "quadrupole_coupling_size_MHz": 0.206, "highest_NQR_line_MHz": 0.158}, "O": {"Vzz_1e21_V_per_m2": 13.7, "asymmetry": 0.07, "isotope": "17O", "quadrupole_coupling_size_MHz": 8.5, "highest_NQR_line_MHz": 2.55}, "N1": {"Vzz_1e21_V_per_m2": -9.8, "asymmetry": 0.53, "Vzz_axis": "at 41° to its shortest bond (to C)", "isotope": "14N", "quadrupole_coupling_size_MHz": 4.84, "highest_NQR_line_MHz": 4.27}, "N2": {"Vzz_1e21_V_per_m2": -7.96, "asymmetry": 0.62, "Vzz_axis": "at 89° to the line to its nearest atom, an H", "isotope": "14N", "quadrupole_coupling_size_MHz": 3.94, "highest_NQR_line_MHz": 3.57}, "S1": {"Vzz_1e21_V_per_m2": -20.4, "asymmetry": 0.89, "isotope": "33S", "quadrupole_coupling_size_MHz": 34.2, "highest_NQR_line_MHz": 19.2}, "S2": {"Vzz_1e21_V_per_m2": 19.5, "asymmetry": 0.78, "isotope": "33S", "quadrupole_coupling_size_MHz": 32.7, "highest_NQR_line_MHz": 17.9}}}, "ground_state": {"method": "r²SCAN+rVV10", "program": "dft", "energy_above_hull_meV_per_atom": 300, "magnetic_order": "none"}, "notes_on_the_results": {"notes": ["By Löwdin's projections, N1's p orbital along the axis of Vzz holds 1.56 electrons, and the two across it 1.11 each on average; N2's p orbital along the axis of Vzz holds 1.52 electrons, and the two across it 1.17 each on average. These counts move charge from anions to cations, so they compare only between sites with like neighbours, and to about 0.03 electron. In our tests such counts followed large changes of a gradient, but not always those of about 10%.", "Where the asymmetry is near 1, Vzz's sign and axis say little.", "The remaining notes are on the crystal's structure and ground state.", "Its volume ends 8% smaller than in the measured structure from which it began. The calculation leaves out thermal and zero-point expansion.", "In our tests on crystals of molecules, so narrow a gap in r²SCAN+rVV10 was typically 25 to 40% narrower than HSE06's, which may itself be too narrow."]}, "run_times": {"this_property": ["r²SCAN+rVV10 single point with electric field gradients (40 atoms, 112 k-points): 19 s on 16 vCPUs (AMD EPYC).", "r²SCAN+rVV10 single point (40 atoms, 112 k-points): 26 s on 16 vCPUs (AMD EPYC).", "Together these used 12 vCPU-minutes."]}}